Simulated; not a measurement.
{"reaction": "Si(NEtMe)4 + NH3 → Si(NH2)(NEtMe)3 + HNEtMe", "what": "Exchange of NEtMe in tetrakis(ethylmethylamino)silane with NH3, in the gas", "ligands": {"NEtMe": "ethylmethylamido", "NH2": "amido"}, "about": "Each species is calculated as one uncharged molecule in vacuum, in its lowest form found, whatever its form in a real solid, liquid or vapour. Molecules are chosen to fill series, and some have never been made.", "series": ["Exchange of NEtMe in M(NEtMe)4 with NH3, in the gas", "Exchange of X in SiX4 with NH3, in the gas", "Exchange of NEtMe in Si(NEtMe)4 with a co-reactant, in the gas"], "method": {"program": "The DFT code, in Gaussian basis sets, with all electrons and scalar relativity (X2C).", "structures": "Shapes, conformers and spins were searched with the learned potential OrbMol-v2. The lowest few of each spin were then relaxed in PBE0-D3(BJ), which also gave the harmonic vibrations. That used x2c-TZVPPall on C and H, and the energies' basis on other atoms.", "energies": "Single points on those structures, each with a search for lower electronic states, in x2c-TZVPPall (quadruple zeta from K on) with added diffuse functions, and with no counterpoise correction. Open shells are unrestricted, and so is a singlet where that lowers it. Each species has the spin that is lowest in ωB97M-V, which is the main method. ωB97M(2) is a double hybrid.", "thermal_terms": "An ideal gas at 1 bar, of rigid rotors with PBE0-D3(BJ)'s unscaled harmonic vibrations. The entropy of modes under about 100 cm⁻¹ is damped by Grimme's formula. Only one conformer counts, so entropies and free energies of floppy molecules are rough. All the methods share these terms, and the spin–orbit shift.", "charges_and_bond_orders": "Intrinsic charges and spin populations come from the DFT code's own form of intrinsic atomic orbitals, and bond orders are Wiberg–Mayer indices in similar orbitals.", "spin_orbit_coupling": "Only degenerate radicals' first-order lowering is counted, from their PBE0 orbitals, or for a free atom from the DFT code's built-in PBE atom."}, "check_against_measurements": "This reaction counts as unchecked, as the check had too few cases like it. On 30 measured exchange enthalpies (nearly all the mean, per ligand, of replacing all of a centre's halides, methyls or hydrides with HF or water), ωB97M-V is off by a mean of 5 kJ/mol (11%), and passes the marks that were set beforehand.", "check_of_the_search": "Of 139 random reactions that were searched again, with 2.5 times the effort and other random starts, 0 of 263 species and 2 of 32 saddles came out over 4 kJ/mol lower. The largest fall in a barrier was 41 kJ/mol (13%). The reaction enthalpies moved by a mean of 0.1 kJ/mol (0.04%). That leaves out 1 whose repeat hadn't ended.", "products_less_reactants": {"enthalpy_at_298_K_kJ_per_mol": {"ωB97M-V": 9.8, "PBE0-D3(BJ)": 7.4, "r²SCAN-D4": 5.6, "ωB97M(2)": 9.0}, "agreement": "The 4 values agree on its sign. They span 4 kJ/mol, or 42% of ωB97M-V's.", "no_value": {"CCSD(T)": "A run failed, or lacked memory."}, "its_parts_kJ_per_mol": {"ωB97M-V electronic energy": 9.6, "spin–orbit shift": 0.0, "PBE0-D3(BJ) zero-point energy": 3.3, "heating to 298 K": -3.1}, "PBE0-D3(BJ)_entropy_at_298_K_J_per_mol_K": 45, "ωB97M-V_Gibbs_energy_at_1_bar_kJ_per_mol": {"298 K": -4, "500 K": -14, "700 K": -25}, "D3(BJ)_dispersion's_part_of_PBE0's_value_kJ_per_mol": 19.5}, "barrier": {"path": "One step, in the reactant's spin, in which one molecule of the co-reactant binds to the centre, and passes a hydrogen to the leaving ligand's donor atom. No other mechanism was searched, and one may be faster. Any complex of the two reactants isn't calculated here. Where a Lewis acid meets a base such as NH3 or H2O, the barrier from their complex can be higher by 100 kJ/mol or more.", "search": "It's the lowest found in 48 tries with the learned potential OrbMol-v2, refined in PBE0-D3(BJ). Only the potential's own saddle, which lies close by, was followed downhill to both sides.", "check_against_measurements": "This kind of step is unchecked, as the check had no such case. A check on 9 measured activation energies (of β-hydride elimination from alkyls of B, Al and Ga, and of the decay of SiH4, Si2H6 and GeH4) missed its marks, as only 5 gave a saddle in PBE0. With ωB97M-V added for such saddles, 9 of the same cases give one, and ωB97M-V is off by a mean of 10 kJ/mol (6.3%), and most on Si2H6, whose saddle lies under its products. Its changes between like molecules are 83% off, and too few are clear for a verdict.", "from_the_separate_reactants_to_the_saddle_without_tunnelling": {"enthalpy_at_298_K_kJ_per_mol": {"ωB97M-V": 167.1, "PBE0-D3(BJ)": 157.9, "r²SCAN-D4": 154.3, "ωB97M(2)": 166.5}, "agreement": "The 4 values agree on its sign. They span 13 kJ/mol, or 8% of ωB97M-V's.", "its_parts_kJ_per_mol": {"ωB97M-V electronic energy": 171.4, "spin–orbit shift": 0.0, "PBE0-D3(BJ) zero-point energy": 3.0, "heating to 298 K": -7.2}, "PBE0-D3(BJ)_entropy_at_298_K_J_per_mol_K": -179, "ωB97M-V_Gibbs_energy_at_1_bar_kJ_per_mol": {"298 K": 221, "500 K": 256, "700 K": 290}, "D3(BJ)_dispersion's_part_of_PBE0's_value_kJ_per_mol": -17.7}, "saddle_in_PBE0-D3(BJ)": {"imaginary_wavenumber_cm⁻¹": 1042, "breaking": [{"bond": "N–H", "length_Å": 1.356, "order": 0.37}, {"bond": "Si–N", "length_Å": 1.945, "order": 0.52}], "forming": [{"bond": "N–H", "length_Å": 1.202, "order": 0.48}, {"bond": "Si–N", "length_Å": 2.042, "order": 0.45}], "moving_hydrogen's_intrinsic_charge_e": 0.31, "centre's_intrinsic_charge_e": 1.42, "atoms_Å": "Si 0.000 0.000 0.000; C 3.701 1.494 1.233; C 2.260 1.098 1.498; N 1.373 1.332 0.354; C 1.113 2.735 0.088; H 3.806 2.565 1.055; H 4.095 0.964 0.364; H 4.322 1.243 2.095; H 2.209 0.033 1.739; H 1.886 1.631 2.378; H 0.580 3.213 0.914; H 0.503 2.832 -0.807; H 2.047 3.278 -0.080; C 0.114 -1.658 3.429; C -0.766 -1.612 2.188; N -0.031 -1.473 0.945; C 0.671 -2.702 0.634; H -0.493 -1.797 4.326; H 0.671 -0.725 3.541; H 0.834 -2.478 3.387; H -1.469 -0.792 2.284; H -1.368 -2.531 2.146; H 1.637 -2.801 1.151; H 0.858 -2.804 -0.431; H 0.060 -3.558 0.942; C -0.609 1.875 -3.336; C -1.355 1.277 -2.150; N -0.727 0.108 -1.588; C -0.751 -1.030 -2.468; H -0.546 1.174 -4.171; H 0.411 2.149 -3.056; H -1.118 2.771 -3.698; H -1.447 2.023 -1.362; H -2.383 1.038 -2.469; H -1.764 -1.178 -2.868; H -0.078 -0.944 -3.335; H -0.485 -1.941 -1.933; C -3.574 1.876 0.531; C -2.672 0.651 0.610; N -1.273 0.946 0.838; C -1.086 1.615 2.098; H -4.597 1.572 0.298; H -3.241 2.568 -0.245; H -3.603 2.420 1.476; H -2.757 0.077 -0.313; H -3.069 0.001 1.411; H -1.392 2.669 2.073; H -1.669 1.144 2.907; H -0.046 1.588 2.415; N 1.701 -0.609 -0.952; H 1.871 0.662 -0.511; H 1.619 -0.813 -1.936; H 2.343 -1.275 -0.546"}}, "rates": {"method": "Transition-state theory for this one path, with no tunnelling or recrossing, for a free precursor molecule in 100 Pa of the co-reactant. It's capped where the step or its reverse would outrun the collisions of hard spheres 5 Å across. Where the two bind by over about 90 kJ/mol, most of the precursor can be held as their complex, and reacts more slowly than this. It's the forward rate alone, in the high-pressure limit, so a small molecule at a reactor's pressure can be far slower, and a surface far faster. The rates aren't checked against measurements, and an error of 10 kJ/mol changes one 8-fold at 300 °C. The methods share their entropies, whose error can be tenfold too, and isn't in the spread.", "200 °C": {"log10_of_the_rate_per_s": {"ωB97M-V": -17.7, "PBE0-D3(BJ)": -16.7, "r²SCAN-D4": -16.3, "ωB97M(2)": -17.6}, "spread_across_methods_in_powers_of_ten": 1.4, "in_ωB97M-V": {"set_by": "the saddle", "ΔH_kJ_per_mol": 167, "log10_of_the_prefactor_of_exp(−ΔH/RT)_per_s": 0.8}}, "300 °C": {"log10_of_the_rate_per_s": {"ωB97M-V": -14.4, "PBE0-D3(BJ)": -13.5, "r²SCAN-D4": -13.2, "ωB97M(2)": -14.3}, "spread_across_methods_in_powers_of_ten": 1.2, "in_ωB97M-V": {"set_by": "the saddle", "ΔH_kJ_per_mol": 168, "log10_of_the_prefactor_of_exp(−ΔH/RT)_per_s": 0.9}}, "400 °C": {"log10_of_the_rate_per_s": {"ωB97M-V": -12.0, "PBE0-D3(BJ)": -11.3, "r²SCAN-D4": -11.0, "ωB97M(2)": -11.9}, "spread_across_methods_in_powers_of_ten": 1.0, "in_ωB97M-V": {"set_by": "the saddle", "ΔH_kJ_per_mol": 169, "log10_of_the_prefactor_of_exp(−ΔH/RT)_per_s": 1.1}}}, "species": [{"species": "Si(NEtMe)4", "name": "tetrakis(ethylmethylamino)silane", "formula": "C12H32N4Si", "spin": "singlet", "starts_relaxed": {"by the learned potential": 64, "by DFT, until clearly higher": 2}, "in_PBE0-D3(BJ)": {"bonds_to_the_centre": [{"ligand": "NEtMe", "count": 4, "distances_Å": {"Si–N": 1.722}, "bond_order": 0.81, "relaxed_force_constant_N_per_m": 411, "ligand's_intrinsic_charge_e": -0.37}], "angles_degrees": {"N–Si–N": [105, 111, 112, 113]}, "centre's_charge_e": {"intrinsic": 1.47, "Bader": 3.15}, "dipole_moment_D": 0.13, "highest_filled_level_eV": -5.83, "orbital_gap_eV": 5.61, "zero_point_energy_kJ_per_mol": 1172.4, "entropy_at_298_K_J_per_mol_K": 665, "strongest_harmonic_infrared_bands_[cm⁻¹,km/mol]": [[1042, 451], [1234, 172], [2976, 196], [2994, 247], [3121, 273]], "atoms_Å": "Si 0.000 0.000 0.000; C 3.568 0.760 -0.291; C 2.563 0.658 0.847; N 1.226 1.096 0.512; C 1.072 2.528 0.452; H 3.644 1.781 -0.671; H 3.271 0.114 -1.120; H 4.563 0.454 0.040; H 2.513 -0.376 1.191; H 2.921 1.249 1.702; H 1.352 2.992 1.407; H 0.033 2.784 0.246; H 1.689 2.995 -0.328; C 0.644 -1.891 3.062; C -0.278 -2.043 1.860; N 0.283 -1.585 0.608; C 1.258 -2.476 0.031; H 0.168 -2.276 3.966; H 0.889 -0.840 3.227; H 1.579 -2.437 2.923; H -1.203 -1.494 2.045; H -0.564 -3.098 1.752; H 2.144 -2.617 0.664; H 1.600 -2.085 -0.928; H 0.825 -3.470 -0.146; C 1.264 0.567 -3.686; C 0.257 0.911 -2.601; N -0.050 -0.187 -1.712; C -0.742 -1.285 -2.341; H 0.896 -0.217 -4.349; H 2.202 0.225 -3.245; H 1.475 1.444 -4.301; H 0.650 1.737 -2.007; H -0.666 1.283 -3.076; H -1.644 -0.949 -2.874; H -0.112 -1.811 -3.068; H -1.049 -2.012 -1.589; C -3.600 -0.603 0.291; C -2.716 0.560 -0.136; N -1.471 0.669 0.592; C -1.604 1.199 1.926; H -4.530 -0.615 -0.281; H -3.863 -0.541 1.349; H -3.087 -1.554 0.127; H -3.273 1.501 -0.021; H -2.487 0.467 -1.199; H -2.073 2.192 1.909; H -2.211 0.564 2.585; H -0.621 1.301 2.386"}}, {"species": "NH3", "name": "ammonia", "formula": "H3N", "smiles": "N", "spin": "singlet"}, {"species": "Si(NH2)(NEtMe)3", "name": "aminotris(ethylmethylamino)silane", "formula": "C9H26N4Si", "spin": "singlet", "starts_relaxed": {"by the learned potential": 56, "by DFT, until clearly higher": 2}, "in_PBE0-D3(BJ)": {"bonds_to_the_centre": [{"ligand": "NH2", "count": 1, "distances_Å": {"Si–N": 1.719}, "bond_order": 0.83, "relaxed_force_constant_N_per_m": 383, "ligand's_intrinsic_charge_e": -0.38}, {"ligand": "NEtMe", "count": 3, "distances_Å": {"Si–N": 1.721}, "bond_order": 0.81, "relaxed_force_constant_N_per_m": 416, "ligand's_intrinsic_charge_e": -0.38}], "angles_degrees": {"N–Si–N": [105, 110, 112]}, "centre's_charge_e": {"intrinsic": 1.49, "Bader": 3.16}, "dipole_moment_D": 0.59, "highest_filled_level_eV": -5.9, "orbital_gap_eV": 5.66, "zero_point_energy_kJ_per_mol": 948.5, "entropy_at_298_K_J_per_mol_K": 594, "strongest_harmonic_infrared_bands_[cm⁻¹,km/mol]": [[1042, 321], [1233, 131], [2981, 248], [2994, 247], [3120, 191]], "atoms_Å": "Si 0.000 0.000 0.000; N 1.369 0.836 -0.619; H 1.347 1.235 -1.541; H 2.307 0.601 -0.342; C 1.616 -3.276 0.185; C 1.078 -2.386 -0.927; N -0.097 -1.620 -0.574; C -1.315 -2.388 -0.522; H 0.866 -3.994 0.523; H 2.484 -3.842 -0.159; H 1.918 -2.674 1.045; H 0.843 -3.004 -1.805; H 1.860 -1.691 -1.242; H -2.159 -1.732 -0.308; H -1.506 -2.884 -1.484; H -1.302 -3.171 0.249; C -1.751 -0.717 3.098; C -0.350 -0.983 2.565; N 0.182 0.056 1.709; C 0.615 1.239 2.413; H -1.795 0.212 3.670; H -2.466 -0.642 2.276; H -2.073 -1.526 3.757; H 0.339 -1.128 3.408; H -0.351 -1.922 2.007; H 1.383 0.988 3.157; H 1.046 1.952 1.712; H -0.200 1.747 2.947; C -1.649 3.224 -0.161; C -2.086 1.816 0.222; N -1.451 0.758 -0.532; C -1.889 0.656 -1.902; H -1.872 3.445 -1.206; H -2.164 3.968 0.451; H -0.573 3.343 -0.014; H -1.881 1.652 1.282; H -3.175 1.729 0.102; H -1.434 -0.216 -2.373; H -1.630 1.534 -2.510; H -2.979 0.536 -1.954"}}, {"species": "HNEtMe", "name": "ethylmethylamine", "formula": "C3H9N", "smiles": "CCNC", "spin": "singlet"}], "run_times": ["search over shapes, conformers and spins, with the learned potential OrbMol-v2, 4 runs (4 to 49 atoms): 11 to 679 s each on 4 vCPUs (AMD EPYC).", "PBE0-D3(BJ) relaxations and vibrations, in the DFT code, 2 runs (40 to 49 atoms): 363 to 747 s each on 16 vCPUs (AMD EPYC).", "single points in four functionals, with PBE0's charges and bond orders, in the DFT code, 2 runs (40 to 49 atoms): 229 to 417 s each on 16 vCPUs (AMD EPYC).", "PBE0-D3(BJ) relaxations and vibrations, in the DFT code, 2 runs (4 to 13 atoms): 7 to 25 s each on 4 vCPUs (AMD EPYC).", "single points in four functionals, with PBE0's charges and bond orders, in the DFT code, 2 runs (4 to 13 atoms): 15 to 39 s each on 4 vCPUs (AMD EPYC).", "CCSD(T), not tried on CPUs once it had given no value on a GPU: 2 s on 4 vCPUs (AMD EPYC).", "CCSD(T) in a triple-zeta basis, and MP2 in a quadruple-zeta one, in the DFT code (4 atoms): 3 s on 4 vCPUs (AMD EPYC).", "CCSD(T) in a triple-zeta basis, and MP2 in a quadruple-zeta one, in the DFT code (40 atoms): 81 s on one H200.", "CCSD(T) in a triple-zeta basis, and MP2 in a quadruple-zeta one, in the DFT code (13 atoms): 26 s on 8 vCPUs (AMD EPYC).", "search for the saddle point, with the learned potential OrbMol-v2 (53 atoms): 5,408 s on 4 vCPUs (AMD EPYC).", "PBE0-D3(BJ) saddle search and vibrations, in the DFT code (53 atoms): 324 s on 32 vCPUs (AMD EPYC).", "single points in four functionals, with PBE0's charges and bond orders, in the DFT code (53 atoms): 256 s on 32 vCPUs (AMD EPYC)."]}